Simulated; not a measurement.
{"film": "amorphous In–Ti oxide (In:Ti = 5:1)", "defect": "one added H", "series": "Added H atoms in amorphous In–Ti oxide (In:Ti = 5:1), from site to site", "method": "Plane-wave PAW DFT in our DFT code, at the one k-point (¼, ¼, ¼) and at the film's own fixed lattice. r²SCAN found the structures, with the middle of a smooth cutoff at 330 eV in the searches and then at 540 eV. HSE06, DD-PBE0 and HISS are single points at those structures, at 510 eV. DD-PBE0 has 1/ε∞ = 0.24 of exact exchange, by the film's calculated ε∞, and HISS is a double range-separated hybrid. An even number of electrons was relaxed without spin, and then tested for a lower magnetic state in r²SCAN, but in the hybrids' single points only at saddles with a narrow gap, and where Ti has about a fifth or more of r²SCAN's highest filled level. \"HSE06, relaxed\" is no single point, but has each structure converged again in HSE06. At each charge DFT relaxed starting structures about the site, and for a full shell that stayed there a learned potential proposed more. The lowest form at the site was taken, which needn't be the lowest in the cell. Where hops were searched, it then settled, step by step, into any lower minimum that it reaches with its electrons kept, either over less than 0.2 eV or, if that minimum is no hop away, by a way no higher than its lowest hop. Values are for the settled form unless they say otherwise. No search was made for single electrons on one or two Ti ions, which r²SCAN may not hold. H was searched throughout one sphere, of radius 3.5 Å about an O, so its forms lie at different places. At +1 it's a hydroxyl. At −1 it was searched as H⁻ on metal, and separately as a hydroxyl beside two electrons that metals trap within 4.2 Å of the H, and a level takes the lower of those in each method unless it says otherwise. That second search mostly began by drawing two metals together as the O between them made way, or by making room for a lone pair on any Sn, Sb or Ge. It had no learned potential, hops or settling, so how fast its form arises is unknown, and charge 0 wasn't started from it. A hop moves an O or H by over 1.5 Å to another site, or changes what an H is bonded to. It keeps any trapped electrons at every minimum and saddle on its way, and in r²SCAN has a barrier back of at least 0.15 eV. Its barrier is r²SCAN's highest saddle over the start, with no zero-point energy or correction for images. Where it has several, those within 0.1 eV of that one were tested too, and some lower ones, as where its prefactor is large. Its rate adds the waiting time over any of them that lengthens the wait by a quarter or more in some method. An untested one may still be the slowest. A rate is along that one way, and counts no time in any minimum but the start. A hop's end may fall further. A single hop may be undone, so these aren't the activation energies of diffusion. Climbing-image nudged elastic bands (NEBs) ran towards the likeliest neighbouring minima. A saddle was sought at each hump, and any that converged was relaxed down both sides, until saddles, or NEBs with no hump, joined the two ends, or a few rounds had run. The lowest hops found are given, with each sort of end in turn. Rates are from harmonic transition-state theory with quantum modes and no thermal expansion, times Skodje and Truhlar's tunnelling factor for a parabolic barrier. A prefactor is one saddle's rate divided by exp(−barrier/kT), so it includes the zero-point energy, which the barrier leaves out. Every method's rate has r²SCAN's prefactor, in which any other mode within 15 cm⁻¹ of zero counts as 15. The modes are the whole cell's, at the lower cutoff. Structures and charges are r²SCAN's. A metal counts as bonded to O and to H within 2.65 and 2.45 Å for In and 2.55 and 2.3 Å for Ti. A bond to O is broken or made if it passes that by 0.15 Å on both sides. Coordinates are in Å from the O, the vacant site, the H or the middle of two H.", "film's_making": "The film is modelled by 6 cubic and periodic cells of 155 atoms, with no surface and no hydrogen of their own. They're fully oxidised (In at +3, Ti at +4), so no cation dopes them, and they have no carriers. A learned potential cooled each from a melt, at 30 K/ps from 1,900 to 700 K, at no pressure. Its cations began mixed at random, and cells so small can't show whether they would separate. 1 more of this film's cells was dropped for beginning to crystallise. r²SCAN relaxed the cells to zero pressure, though a cube keeps a shear stress, mostly of 1 to 2 GPa, and aged them: it put a vacancy (neutral, and +2) or a proton at each O, or a hydride beside each metal atom, relaxed, undid that and relaxed again, and kept forms that were over 0.04 eV lower with no O–O or metal–metal bond. A wider search can still find lower ones. A sputtered or ALD film isn't made so, and its structure may differ.", "known_errors": "A random sample of defects was repeated, across some tens of amorphous oxides of In or Sn with various other cations. At the same structures, 55 r²SCAN barriers differed in VASP by 0.04 eV (root mean square; 5% of their mean). Against the RPA at the same structures, 227 barriers differed by 14% of their mean in r²SCAN, 8% in HSE06, 7% in DD-PBE0 and 18% in HISS (root mean squares). On average r²SCAN's were 7% lower, and HISS's 7% higher. The following tests are of the same methods in amorphous In–Ga–Zn oxides, and not in this film. At 34 sites r²SCAN's search was repeated with twice the effort and another seed. Of their 50 lowest barriers, 37 stayed within 0.05 eV. The rest moved by a median of 24%, and three several-fold, mostly as the defect began in another form. At the full cutoff and with opposite finite differences, 12 hops' r²SCAN prefactors moved by 0.08 of a decade (root mean square; 20%), but the harmonic approximation itself wasn't tested. Converged again in cells eight times as large, in r²SCAN at the lower cutoff, 61 barriers moved by 0.10 eV (root mean square; 12% of their mean), and most where the defect rearranges the film widely. Nine more had saddles whose filled level lay over r²SCAN's conduction edge or within 0.3 eV of it, and at least four of those ionised. Even with their electrons kept at the defect, the nine fell by 25% on average (17% in HSE06 at those structures), and two by over 75%. ", "lab_check": "Nothing that this method gives for defects in this film has been checked against measurements. Against six measured amorphous oxides with Sn or Mg, HSE06's gaps were on average 31% too narrow, and HISS's and DD-PBE0's 12 and 15% off (root mean squares). What follows is of the same method in oxides of In, Ga and Zn alone. We found no measurement of single hops in a film, or of H⁻'s, so only H⁺'s long-range diffusion was tested. For H⁺ in crystalline In₂O₃, HSE06's diffusivity at 450 °C was 6 times the measured one, within our bar of 30 times, but its activation energy was 44% (0.21 eV) too high, which misses our bar of 25%. In amorphous InGaZnO₄, HSE06's diffusivity (a geometric mean of eight cells) was off from four measured ones by a factor of 12 (from the logarithms' root mean square), within the bar of 30, being about 12 times too low at 100 °C and 19 times too high at 400. Its activation energy was 54% (0.44 eV) over the slope through those four, which misses the bar of 25%, and the other methods' were 46 to 68% over. The search was widened after the first comparison, in which HSE06 had a factor of 14 and 61%. The four are from one study, by way of a later paper's figure, of films rich in H whose ratio we took to be 1:1:1, and don't lie on one line: deuterium's slope up to 200 °C is 0.89 eV, and H's from 300 °C is 1.29. In crystalline ZnO, where we set no bar as measured slopes disagree, HSE06's diffusivity at 300 °C was about 85 times two measured ones, which traps may lower. Models of films' anneals and transistors' drift that were built on like calculations have missed their tests against measurements.", "cell": {"atoms": "In50 Ti10 O95", "side_Å": 12.6, "film's_density_g/cm³": 6.37}, "site": "cell 4, site 81, an O that was chosen at random, apart from its cell's others", "charges": [{"charge": "+1", "start": {"hydrogen_is": "a hydroxyl", "hydrogen": [{"nearest_O_Å": 0.995, "next_O_Å": 1.7, "between_those_O_Å": 2.66, "nearest_O's_metals": "In at 2.15 Å (5 O), In at 2.21 Å (5 O), In at 2.26 Å (7 O)", "Bader_charge_e": 0.6}]}, "search": "32 relaxations at neighbouring places, 52 NEBs and 60 saddles", "hops": [{"hop": "the proton moves to another O", "saddles_on_the_way": 1, "H_moves_Å": [1.51], "film's_change": {"furthest_move": "In by 0.69 Å", "move_over_0.5_Å": "1 In", "bonds_broken": "1 In–O", "bonds_made": "3 In–O"}, "saddle": {"its_unstable_mode_moves_most": "H", "hydrogen": [{"nearest_O_Å": 1.135, "next_O_Å": 1.3, "between_those_O_Å": 2.4, "nearest_O's_metals": "In at 2.09 Å (5 O), In at 2.16 Å (6 O), In at 2.19 Å (7 O)", "Bader_charge_e": 0.61}], "atoms_within_3.5_Å_of_the_moving_H_xyz": "H 0.00 0.00 0.00; O -0.49 0.60 -0.83; O 0.55 -0.31 1.13; In 0.68 2.05 0.31; O 0.91 -1.65 -1.63; O -2.36 -1.18 -0.22; In -1.34 -1.39 1.81; Ti -0.96 -2.06 -1.36; In 1.83 -1.94 0.33; In -2.53 0.97 -0.27; O -0.35 -2.71 0.47; In -0.07 0.72 -2.88; O -1.42 2.55 0.65; O 2.72 1.48 0.50; O 1.52 2.14 -1.81; O -2.28 0.56 2.17; Ti 1.78 0.42 2.69; O 0.80 2.07 2.51; O -1.31 -1.02 -2.95", "imaginary_wavenumber_cm⁻¹": 607}, "end": {"hydrogen_is": "a hydroxyl", "hydrogen": [{"nearest_O_Å": 1.004, "next_O_Å": 1.57, "between_those_O_Å": 2.55, "nearest_O's_metals": "Ti at 2.15 Å (5 O), In at 2.24 Å (6 O), In at 2.30 Å (6 O)", "Bader_charge_e": 0.61}]}, "end_over_the_start_eV": {"r²SCAN": 0.12, "HSE06": 0.21, "DD-PBE0": 0.2, "HISS": 0.3, "HSE06, relaxed": 0.21}, "barrier_eV": {"r²SCAN": 0.31, "HSE06": 0.43, "DD-PBE0": 0.43, "HISS": 0.56, "HSE06, relaxed": 0.43}, "barrier's_range_across_methods": {"eV": 0.25, "percent_of_their_mean": 58}, "zero-point_change_eV": -0.15, "rates": {"100 °C": {"prefactor_THz": 1300.0, "log10_of_the_rate_per_second": {"r²SCAN": 11.0, "HSE06": 9.3, "DD-PBE0": 9.4, "HISS": 7.5, "HSE06, relaxed": 9.3}, "range_in_decades": 3.4, "H's_rate_over_D's": 3.2}, "250 °C": {"prefactor_THz": 440.0, "log10_of_the_rate_per_second": {"r²SCAN": 11.7, "HSE06": 10.5, "DD-PBE0": 10.5, "HISS": 9.2, "HSE06, relaxed": 10.5}, "range_in_decades": 2.4, "H's_rate_over_D's": 2.3}, "400 °C": {"prefactor_THz": 250.0, "log10_of_the_rate_per_second": {"r²SCAN": 12.1, "HSE06": 11.2, "DD-PBE0": 11.2, "HISS": 10.2, "HSE06, relaxed": 11.2}, "range_in_decades": 1.9, "H's_rate_over_D's": 1.9}}}, {"hop": "the proton moves to another O", "saddles_on_the_way": 2, "at_the_highest": "a rearrangement on the way", "H_moves_Å": [2.28], "film's_change": {"furthest_move": "In by 1.33 Å", "move_over_0.5_Å": "5 In and 6 O", "bonds_broken": "8 In–O", "bonds_made": "10 In–O and 2 Ti–O"}, "saddle": {"its_unstable_mode_moves_most": "H", "hydrogen": [{"nearest_O_Å": 0.99, "next_O_Å": 1.65, "between_those_O_Å": 2.56, "nearest_O's_metals": "In at 2.07 Å (5 O), In at 2.14 Å (5 O), In at 2.24 Å (7 O)", "Bader_charge_e": 0.59}], "atoms_within_3.5_Å_of_the_moving_H_xyz": "H 0.00 0.00 0.00; O 0.24 0.88 -0.38; O -1.15 -1.07 0.52; In -1.71 1.39 0.34; Ti 0.10 -2.20 -0.57; O -0.27 -1.19 -2.21; O 1.64 -0.26 1.93; In 0.90 0.55 -2.32; O 1.91 -1.61 -0.86; In 1.67 1.78 1.09; In -0.20 -1.28 2.55; O -0.38 2.45 1.51; O 0.73 -2.73 1.26; O 2.54 1.99 -1.00; O -1.26 0.51 3.13", "imaginary_wavenumber_cm⁻¹": 79}, "end": {"hydrogen_is": "a hydroxyl", "hydrogen": [{"nearest_O_Å": 0.982, "next_O_Å": 1.82, "between_those_O_Å": 2.74, "nearest_O's_metals": "Ti at 2.03 Å (5 O), In at 2.26 Å (6 O), In at 2.57 Å (6 O)", "Bader_charge_e": 0.6}]}, "end_over_the_start_eV": {"r²SCAN": -0.33, "HSE06": -0.32, "DD-PBE0": -0.32, "HISS": -0.38, "HSE06, relaxed": -0.32}, "barrier_eV": {"r²SCAN": 0.49, "HSE06": 0.5, "DD-PBE0": 0.5, "HISS": 0.53, "HSE06, relaxed": 0.51}, "barrier's_range_across_methods": {"eV": 0.04, "percent_of_their_mean": 8}, "zero-point_change_eV": -0.01, "rates": {"100 °C": {"prefactor_THz": 14.0, "log10_of_the_rate_per_second": {"r²SCAN": 6.6, "HSE06": 6.4, "DD-PBE0": 6.4, "HISS": 6.0, "HSE06, relaxed": 6.3}, "range_in_decades": 0.6, "H's_rate_over_D's": 1.0}, "250 °C": {"prefactor_THz": 13.0, "log10_of_the_rate_per_second": {"r²SCAN": 8.4, "HSE06": 8.3, "DD-PBE0": 8.3, "HISS": 8.0, "HSE06, relaxed": 8.2}, "range_in_decades": 0.4, "H's_rate_over_D's": 1.0}, "400 °C": {"prefactor_THz": 13.0, "log10_of_the_rate_per_second": {"r²SCAN": 9.5, "HSE06": 9.4, "DD-PBE0": 9.4, "HISS": 9.2, "HSE06, relaxed": 9.3}, "range_in_decades": 0.3, "H's_rate_over_D's": 1.0}}}, {"hop": "the proton moves to another O", "saddles_on_the_way": 2, "H_moves_Å": [4.24], "film's_change": {"furthest_move": "In by 0.61 Å", "move_over_0.5_Å": "1 In", "bonds_broken": "4 In–O", "bonds_made": "3 In–O"}, "saddle": {"its_unstable_mode_moves_most": "H", "hydrogen": [{"nearest_O_Å": 1.176, "next_O_Å": 1.23, "between_those_O_Å": 2.4, "nearest_O's_metals": "In at 2.10 Å (5 O), In at 2.14 Å (6 O), In at 2.41 Å (6 O)", "Bader_charge_e": 0.63}], "atoms_within_3.5_Å_of_the_moving_H_xyz": "H 0.00 0.00 0.00; O -1.14 0.29 -0.09; O 1.14 -0.32 0.34; In 0.34 -1.05 2.06; In -1.46 0.28 -2.20; O -0.23 2.16 -1.67; In 2.62 -1.25 -0.74; In -2.84 -0.64 0.71; In -1.38 2.68 0.15; O -1.68 -1.32 2.32; O 2.30 0.27 -2.19; O -0.54 2.38 2.06; O -1.47 -1.91 -2.28; O 1.53 0.45 2.92; In 1.91 2.28 -1.63", "imaginary_wavenumber_cm⁻¹": 566}, "end": {"hydrogen_is": "a hydroxyl", "hydrogen": [{"nearest_O_Å": 0.971, "next_O_Å": 2.01, "between_those_O_Å": 2.72, "nearest_O's_metals": "In at 2.23 Å (6 O), In at 2.31 Å (6 O), In at 2.33 Å (6 O)", "Bader_charge_e": 0.57}]}, "end_over_the_start_eV": {"r²SCAN": -0.07, "HSE06": -0.1, "DD-PBE0": -0.1, "HISS": -0.16, "HSE06, relaxed": -0.08}, "barrier_eV": {"r²SCAN": 0.55, "HSE06": 0.54, "DD-PBE0": 0.54, "HISS": 0.59, "HSE06, relaxed": 0.55}, "barrier's_range_across_methods": {"eV": 0.05, "percent_of_their_mean": 9}, "zero-point_change_eV": -0.12, "other_saddles_that_slow_it": [{"over_r²SCAN's_highest_eV": {"r²SCAN": -0.06, "HSE06": -0.04, "DD-PBE0": -0.05, "HISS": -0.06}, "imaginary_wavenumber_cm⁻¹": 79, "zero-point_change_eV": -0.01, "prefactor_THz": {"100 °C": 14.0, "250 °C": 13.0, "400 °C": 13.0}}], "rates": {"100 °C": {"prefactor_THz": 250.0, "log10_of_the_rate_per_second": {"r²SCAN": 6.4, "HSE06": 6.3, "DD-PBE0": 6.3, "HISS": 5.9, "HSE06, relaxed": 6.1}, "range_in_decades": 0.6, "H's_rate_over_D's": 1.7}, "250 °C": {"prefactor_THz": 89.0, "log10_of_the_rate_per_second": {"r²SCAN": 8.2, "HSE06": 8.2, "DD-PBE0": 8.2, "HISS": 7.8, "HSE06, relaxed": 8.0}, "range_in_decades": 0.4, "H's_rate_over_D's": 1.6}, "400 °C": {"prefactor_THz": 52.0, "log10_of_the_rate_per_second": {"r²SCAN": 9.2, "HSE06": 9.2, "DD-PBE0": 9.2, "HISS": 8.9, "HSE06, relaxed": 9.1}, "range_in_decades": 0.3, "H's_rate_over_D's": 1.4}}, "notes": ["Its rates, and H's over D's (in r²SCAN), count the other saddle given too, while the barrier and the prefactor beside them are those of r²SCAN's highest alone. A height over it is from single points at both saddles, as the search left them, with spin tested only at a narrow gap. Relaxed HSE06 takes HSE06's."]}], "notes": ["It also shifts to and from a neighbouring place, over less than 0.2 eV and with too low a barrier back to count as a hop."]}, {"charge": "−1", "start": {"hydrogen_is": "H on metal", "hydrogen": [{"nearest_O_Å": 2.621, "its_metals": "In at 1.75 Å (4 O)", "Bader_charge_e": -0.39}]}, "search": "43 relaxations at neighbouring places, 13 NEBs and 16 saddles", "hops": [{"hop": "H moves among the metals", "saddles_on_the_way": 2, "at_the_highest": "a rearrangement on the way", "H_moves_Å": [2.33], "film's_change": {"furthest_move": "O by 1.77 Å", "move_over_0.5_Å": "5 O and 2 In", "bonds_broken": "7 In–O and 1 Ti–O", "bonds_made": "4 In–O"}, "saddle": {"its_unstable_mode_moves_most": "O", "hydrogen": [{"nearest_O_Å": 2.491, "its_metals": "In at 2.00 Å (5 O), In at 2.10 Å (5 O)", "Bader_charge_e": -0.5}], "moving_O's_metals": "In at 2.09 Å (6 O), In at 2.10 Å (5 O), In at 2.13 Å (6 O)", "atoms_within_3.5_Å_of_the_moving_O_xyz": "O 0.00 0.00 0.00; In -1.28 1.22 1.12; In -1.18 -1.69 -0.42; In 2.08 -0.06 -0.48; In 0.55 -1.02 2.45; O -2.67 -0.35 0.47; O 1.02 1.51 -2.19; O 2.32 -0.45 1.58; O -0.18 -2.61 1.24; In -1.08 1.62 -2.27; O 1.94 -2.19 -0.76; O 0.21 1.90 2.42; O -0.52 -1.85 -2.44; O -1.79 2.55 -0.43; O -1.36 -0.44 2.94; O 0.90 3.15 -0.09", "imaginary_wavenumber_cm⁻¹": 56}, "end": {"hydrogen_is": "H on metal", "hydrogen": [{"nearest_O_Å": 2.381, "its_metals": "In at 1.91 Å (5 O), In at 2.03 Å (5 O)", "Bader_charge_e": -0.46}]}, "end_over_the_start_eV": {"r²SCAN": 0.23, "HSE06": 0.14, "DD-PBE0": 0.14, "HISS": 0.18, "HSE06, relaxed": 0.13}, "barrier_eV": {"r²SCAN": 0.41, "HSE06": 0.4, "DD-PBE0": 0.4, "HISS": 0.49}, "barrier's_range_across_methods": {"eV": 0.09, "percent_of_their_mean": 22}, "zero-point_change_eV": -0.03, "other_saddles_that_slow_it": [{"over_r²SCAN's_highest_eV": {"r²SCAN": -0.09, "HSE06": -0.04, "DD-PBE0": -0.04, "HISS": -0.04}, "imaginary_wavenumber_cm⁻¹": 40, "zero-point_change_eV": -0.03, "prefactor_THz": {"100 °C": 47.0, "250 °C": 43.0, "400 °C": 41.0}}], "rates": {"100 °C": {"prefactor_THz": 93.0, "log10_of_the_rate_per_second": {"r²SCAN": 8.4, "HSE06": 8.4, "DD-PBE0": 8.4, "HISS": 7.1}, "range_in_decades": 1.3, "H's_rate_over_D's": 1.1}, "250 °C": {"prefactor_THz": 82.0, "log10_of_the_rate_per_second": {"r²SCAN": 9.9, "HSE06": 9.8, "DD-PBE0": 9.9, "HISS": 8.9}, "range_in_decades": 1.0, "H's_rate_over_D's": 1.1}, "400 °C": {"prefactor_THz": 76.0, "log10_of_the_rate_per_second": {"r²SCAN": 10.7, "HSE06": 10.6, "DD-PBE0": 10.6, "HISS": 9.9}, "range_in_decades": 0.8, "H's_rate_over_D's": 1.1}}, "notes": ["At the saddle, relaxing in HSE06 led to another structure, with a move of 0.7 Å, so that has no value.", "Its rates, and H's over D's (in r²SCAN), count the other saddle given too, while the barrier and the prefactor beside them are those of r²SCAN's highest alone. A height over it is from single points at both saddles, as the search left them, with spin tested only at a narrow gap."]}, {"hop": "from H on metal to a hydroxyl", "saddles_on_the_way": 1, "H_moves_Å": [1.44], "film's_change": {"furthest_move": "O by 0.36 Å", "bonds_broken": "1 In–O"}, "saddle": {"its_unstable_mode_moves_most": "H", "hydrogen": [{"nearest_O_Å": 1.459, "its_metals": "In at 1.83 Å (4 O)", "Bader_charge_e": -0.02}], "atoms_within_3.5_Å_of_the_moving_H_xyz": "H 0.00 0.00 0.00; O -1.31 0.57 -0.31; In 1.05 -0.93 1.17; In -2.27 -0.97 0.82; In -0.90 0.37 -2.43; O -0.84 -1.46 2.16; O 0.44 2.10 -1.81; In -0.74 2.84 -0.16; O 0.05 2.49 1.76; O -0.90 -1.82 -2.49; O 2.04 0.45 2.59", "imaginary_wavenumber_cm⁻¹": 939}, "end": {"hydrogen_is": "a hydroxyl", "hydrogen": [{"nearest_O_Å": 0.991, "next_O_Å": 2.67, "between_those_O_Å": 2.77, "nearest_O's_metals": "In at 2.22 Å (5 O), In at 2.25 Å (6 O), In at 2.50 Å (6 O)", "Bader_charge_e": 0.48}], "trapped_electrons": {"of_the_highest_filled_level": "In with 4 O has 26% (and gains 0.88 e)"}}, "end_over_the_start_eV": {"r²SCAN": 0.05, "HSE06": 0.01, "DD-PBE0": 0.02, "HISS": 0.19, "HSE06, relaxed": 0.02}, "barrier_eV": {"r²SCAN": 0.64, "HSE06": 0.67, "DD-PBE0": 0.67, "HISS": 0.83, "HSE06, relaxed": 0.67}, "barrier's_range_across_methods": {"eV": 0.2, "percent_of_their_mean": 28}, "zero-point_change_eV": -0.04, "rates": {"100 °C": {"prefactor_THz": 19.0, "log10_of_the_rate_per_second": {"r²SCAN": 4.7, "HSE06": 4.2, "DD-PBE0": 4.2, "HISS": 2.0, "HSE06, relaxed": 4.2}, "range_in_decades": 2.7, "H's_rate_over_D's": 2.3}, "250 °C": {"prefactor_THz": 10.0, "log10_of_the_rate_per_second": {"r²SCAN": 6.9, "HSE06": 6.5, "DD-PBE0": 6.5, "HISS": 5.0, "HSE06, relaxed": 6.5}, "range_in_decades": 1.9, "H's_rate_over_D's": 1.8}, "400 °C": {"prefactor_THz": 7.9, "log10_of_the_rate_per_second": {"r²SCAN": 8.1, "HSE06": 7.9, "DD-PBE0": 7.9, "HISS": 6.6, "HSE06, relaxed": 7.9}, "range_in_decades": 1.5, "H's_rate_over_D's": 1.6}}, "notes": ["At the end, in r²SCAN, the highest filled level lies over the conduction edge or within 0.3 eV of it, so in a larger cell the band may take its electrons."]}]}], "note_on_the_runs": "A run of rough relaxations has up to four, with the time of all and the steps of the longest.", "run_times": ["rough r²SCAN relaxations of a search, in our DFT code, 21 runs (156 atoms): 165 to 3,064 s each on 4 vCPUs (AMD EPYC, AMD EPYC 9755, Intel Xeon).", "rough r²SCAN bands, with their saddles and descents, in our DFT code, 65 runs (156 atoms): 138 to 6,366 s each on 4 vCPUs (AMD EPYC, AMD EPYC 9755, Intel Xeon).", "r²SCAN saddle search and single point, in our DFT code, 5 runs (156 atoms): 317 to 429 s each on 8 vCPUs (AMD EPYC, AMD EPYC 9755, Intel Xeon).", "single points in HSE06, DD-PBE0, HISS, with the search for lower states, in our DFT code, 10 runs (156 atoms): 41 to 59 s each on one H100.", "HSE06 saddle search and single point, in our DFT code, 5 runs (156 atoms): 34 to 56 s each on one H100.", "r²SCAN relaxation and single point, in our DFT code, 5 runs (156 atoms): 172 to 449 s each on 8 vCPUs (AMD EPYC, AMD EPYC 9755, Intel Xeon).", "HSE06 relaxation and single point, in our DFT code, 5 runs (156 atoms): 21 to 42 s each on one H100.", "the whole cell's rough r²SCAN force constants, by finite differences, in our DFT code, 8 runs (156 atoms): 137 to 284 s each on one H100.", "single points in r²SCAN, HSE06, DD-PBE0, HISS, with the search for lower states, in our DFT code, 4 runs (156 atoms): 49 to 79 s each on one H100."]}